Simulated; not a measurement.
{"formula": "MnCuAl", "space_group": "P4/nmm", "property": "magnetic ground state among collinear orders", "method": {"name": "r²SCAN", "program": "dft", "known_error": "On metals of V to Ni other than oxides and halides in our tests, it told rightly whether a magnet has a net moment or is an antiferromagnet in 82 of 96, made strong magnets' net moments 14% too large on average, and gave moments to 13 of 22 that have no magnetic order. Its competing phases and elements may have used any of our builds. Put on one zero, their energies agreed within 0.13 meV per atom in nine of ten, but about one magnetic run in fifty ended in another state."}, "notes": ["The moments are spins alone, and a site's is that within a sphere whose radius is about 0.4 of its atom's shortest bond.", "Plain r²SCAN's moments in the antiferromagnetic metals that we tested were about right where the measured ones are large, but 1 to 2 μB too high where those are about 2 μB or less. Plain r²SCAN also gives moments, small or large, to many metals that have no magnetic order.", "r²SCAN's large moments on Mn made several metals' volumes over 5% too large in our tests."], "caution": "Some of these results are doubtful; see the notes after them.", "values": {"magnetic_order": "antiferromagnetic", "kind_of_order_is_decided_in_this_method": true, "net_moment_μB_per_formula_unit": 0.0, "site_moments_μB": {"Mn": [3.3, -3.3], "Al": [0.06, -0.06]}, "list_of_orders": [{"order": "the ground state's order (spins opposed in all of the Mn–Mn pairs at 2.59 Å, none at 2.93 Å and none at 7.90 Å)", "energy_meV_per_magnetic_atom": -55}, {"order": "spins opposed in all of the Mn–Mn pairs at 2.59 Å, none at 2.93 Å and all at 7.90 Å", "energy_meV_per_magnetic_atom": -50}, {"order": "parallel spins", "energy_meV_per_magnetic_atom": 0}, {"order": "spins opposed in none of the Mn–Mn pairs at 2.59 Å, none at 2.93 Å and all at 7.90 Å", "energy_meV_per_magnetic_atom": 18.3}]}, "structure": {"origin_choice": 2, "cell": {"a": 2.927, "c": 9.182}, "sites": [["Mn", "2c", 0.25, 0.25, 0.0846], ["Cu", "2c", 0.25, 0.25, 0.4246], ["Al", "2c", 0.25, 0.25, 0.735]], "relaxed_in": "r²SCAN", "starting_structure": "a calculated one from the Alexandria database"}, "ground_state": {"method": "r²SCAN", "program": "dft", "energy_above_hull_meV_per_atom": 68}, "notes_on_the_results": {"notes": ["By their coarse meshes of k-points, the list's energies can be several meV off.", "Spins are opposed in all of the Mn–Mn pairs at 2.59 Å and in none at 2.93 Å. The spins form (001) layers 1.6 to 7.6 Å apart, two up and two down.", "This is the lowest state found from 23 collinear starts. The list's distances and energies, per Mn, are from rougher runs with fewer k-points, on one structure close to the final one. With the two compared states relaxed and with the full k-points, this state lies 31 meV per Mn below parallel spins. The list leaves out further states, from +42 up."]}}